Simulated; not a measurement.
{"formula": "Ca3In2Ga4", "space_group": "C2/m", "property": "electric field gradients and quadrupole couplings", "method": {"name": "r²SCAN", "program": "dft", "known_error": "In our tests on 74 crystals, 83 quadrupole couplings of various elements lay typically 10% from the measured ones, and within 25% four times in five, though small ones can be far off."}, "notes": ["The gradients are for atoms at rest. Vzz is the tensor's principal value of largest size. A coupling is the size of eQVzz/h, for the isotope's tabulated quadrupole moment Q (Stone, IAEA, INDC(NDS)-0833, 2021). A site's number counts its element's sites in the structure's order.", "Spin–orbit coupling is left out, which can move the gradients at and beside In. In our tests it moved some heavy elements' by next to nothing, and Bi's in Bi₂Se₃ by over half."], "caution": "Some of these results are doubtful; see the notes after them.", "values": {"sites": {"Ca1": {"Vzz_1e21_V_per_m2": 2.2, "asymmetry": 0.4, "isotope": "43Ca", "quadrupole_coupling_size_MHz": 2.17, "highest_NQR_line_MHz": 0.458}, "Ca2": {"Vzz_1e21_V_per_m2": 1.17, "asymmetry": 0.34, "isotope": "43Ca", "quadrupole_coupling_size_MHz": 1.15, "highest_NQR_line_MHz": 0.244}, "In": {"Vzz_1e21_V_per_m2": 9.25, "asymmetry": 0.38, "isotope": "115In", "quadrupole_coupling_size_MHz": 173, "highest_NQR_line_MHz": 28.4}, "Ga1": {"Vzz_1e21_V_per_m2": 4.3, "asymmetry": 0.56, "Vzz_axis": "at 59° to its shortest bond (to Ga)", "isotope": "69Ga", "quadrupole_coupling_size_MHz": 17.8, "highest_NQR_line_MHz": 9.34}, "Ga2": {"Vzz_1e21_V_per_m2": 1.25, "asymmetry": 0.68, "Vzz_axis": "at 72° to its shortest bond (to Ga)", "isotope": "69Ga", "quadrupole_coupling_size_MHz": 5.17, "highest_NQR_line_MHz": 2.78}}}, "structure": {"cell": {"a": 11.184, "b": 4.496, "c": 8.947, "beta": 107.75}, "sites": [["Ca", "2a", 0, 0, 0], ["Ca", "4i", 0.3636, 0, 0.3143], ["In", "4i", 0.3431, 0, 0.6859], ["Ga", "4i", 0.0906, 0, 0.4369], ["Ga", "4i", 0.2861, 0, 0.9601]], "relaxed_in": "r²SCAN", "starting_structure": "a calculated one from the Alexandria database"}, "ground_state": {"method": "r²SCAN", "program": "dft", "energy_above_hull_meV_per_atom": 69, "magnetic_order": "none"}, "notes_on_the_results": {"notes": ["By Löwdin's projections, Ga1's p orbital along the axis of Vzz holds 0.73 electrons, and the two across it 0.82 each on average; Ga2's p orbital along the axis of Vzz holds 0.87 electrons, and the two across it 0.79 each on average. These counts move charge from anions to cations, so they compare only between sites with like neighbours, and to about 0.03 electron. In our tests an imbalance of under 0.2 electron followed the gradient poorly.", "At Ca1, Ca2 and In, a coarser mesh of k-points may change the gradient by up to a quarter, or by 0.04 × 10²¹ V/m² where it is small.", "The remaining notes are on the crystal's structure and ground state.", "Another structure of this formula, one from the Materials Project in space group P3m1, lies 34 meV per atom below the crystal."]}, "run_times": {"this_property": ["r²SCAN single point with electric field gradients, 2 runs (9 atoms): 24 s (972 k-points) and 58 s (1,920 k-points) on 16 vCPUs (Intel Xeon).", "r²SCAN single point (9 atoms, 480 k-points): 9 s on 16 vCPUs (AMD EPYC).", "Together these used 24 vCPU-minutes."]}}